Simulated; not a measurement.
{"formula": "TeSe3O", "space_group": "P1", "property": "band gap", "method": {"name": "HSE06, without phonons or spin–orbit coupling, but for the values that name the coupling", "program": "dft", "known_error": "In our tests on 150 semiconductors to which it gave 1 to 4 eV, HSE06 missed the measured gap by 0.3 eV on average, and was up to about 1 eV too narrow in ionic ones."}, "notes": ["HSE06's band edges were sought on its k-mesh, at points where the ground state's bands lie at or near their edges, and where its own levels pointed to a narrower gap. So a place that symmetry doesn't fix is usually taken from those bands, and is only rough.", "The change that spin–orbit coupling makes to the gap is from HSE06 made self-consistent with it.", "In our tests on 16 gaps under 4 eV, HSE06 with the coupling was 0.2 eV narrower than measured on average, and it can be 1 eV narrower in an ionic crystal.", "Coordinates of k are in the reciprocal axes of the conventional cell."], "values": {"band_gap_eV": 1.85, "gap_type": "indirect", "valence_top_at": "zone-boundary point k = (0.5, −0.5, 0)", "conduction_bottom_at": "zone-boundary point k = (0, 0.5, 0)", "least_direct_gap_eV": 2.11, "least_direct_gap_at": "near k = (−0.5, 0.35, 0.17)", "band_gap_with_spin_orbit_eV": 1.71, "least_direct_gap_with_spin_orbit_eV": 1.99}, "structure": {"cell": {"a": 4.292, "b": 6.213, "c": 9.954, "alpha": 101.27, "beta": 98.02, "gamma": 95.71}, "sites": [["Te", "1a", 0, 0, 0], ["Te", "1a", 0.3267, 0.5529, 0.8576], ["Se", "1a", 0.1193, 0.5622, 0.3597], ["Se", "1a", 0.2708, 0.9002, 0.7171], ["Se", "1a", 0.2645, 0.2219, 0.4055], ["Se", "1a", 0.4219, 0.3339, 0.0748], ["Se", "1a", 0.8498, 0.7148, 0.5411], ["Se", "1a", 0.8767, 0.9728, 0.251], ["O", "1a", 0.3326, 0.8015, 0.0154], ["O", "1a", 0.7718, 0.6078, 0.887]], "relaxed_in": "r²SCAN+rVV10", "starting_structure": "a calculated one from the Alexandria database"}, "ground_state": {"method": "r²SCAN+rVV10", "program": "dft", "energy_above_hull_meV_per_atom": 111, "band_gap_eV": 1.36, "band_gap_with_spin_orbit_eV": 1.24, "magnetic_order": "none"}, "run_times": {"this_property": ["HSE06 single point with band energies (10 atoms, 84 k-points, bands at 12 k-points): 45 s on 32 vCPUs (AMD EPYC).", "HSE06 single point with band energies (10 atoms, 20 k-points, bands at 4 k-points): 21 s on 16 vCPUs (AMD EPYC).", "HSE06+SOC single point with band energies (10 atoms, 20 k-points, bands at 4 k-points): 3.1 min on 16 vCPUs (AMD EPYC).", "Together these used 79 vCPU-minutes."]}}